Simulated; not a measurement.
{"formula": "Zr5Mn", "space_group": "Cmmm", "property": "plasma frequency and Fermi velocity", "method": {"name": "r²SCAN", "program": "The DFT code and BoltzTraP2 26.3.1", "known_error": "In our tests on 28 metals, its plasma frequencies missed the measured ones by 13% in the median and were mostly too high, most of all in the magnets Fe and FeSn, at 1.7 and 2.6 times the measured."}, "notes": ["BoltzTraP2 interpolated the bands from 1761 irreducible k-points. The sums over the Fermi surface are at 300 K, without spin–orbit coupling. The plasma frequency is Drude's, unscreened. All electrons are taken to have one mean free path λ, which isn't calculated. Correlations that make electrons heavier are left out."], "values": {"plasma_frequency_eV": 3.48, "rms_fermi_velocity_1e5_m_per_s": 4.06, "resistivity_times_mean_free_path_1e-16_ohm_m2": 17.6, "lowest_plasma_frequency_eV": 3.01, "highest_plasma_frequency_eV": 3.98, "resistivity_times_mean_free_path_along_best_axis_1e-16_ohm_m2": 13.7, "resistivity_times_mean_free_path_along_worst_axis_1e-16_ohm_m2": 23.3}, "structure": {"cell": {"a": 4.963, "b": 15.427, "c": 3.3}, "sites": [["Zr", "2a", 0, 0, 0], ["Zr", "4i", 0, 0.3696, 0], ["Zr", "4j", 0, 0.1839, 0.5], ["Mn", "2c", 0.5, 0, 0.5]], "relaxed_in": "r²SCAN", "starting_structure": "a calculated one from the Alexandria database"}, "ground_state": {"method": "r²SCAN", "program": "dft", "energy_above_hull_meV_per_atom": 114, "magnetic_order": "none"}, "notes_on_the_results": {"notes": ["The plasma frequency is 3.98 eV along c, 3.36 along a and 3.01 along b, with a root mean square of 3.48. On their own k-mesh, these sums have 0.59 states per eV and atom at the Fermi level.", "The resistivity times λ is 13.7 × 10⁻¹⁶ Ω m² along c, 18.3 along a and 23.3 along b, with a harmonic mean of 17.6."]}, "run_times": {"this_property": ["r²SCAN single point with band energies (6 atoms, 360 k-points, bands at 112 k-points): 18 s on 4 vCPUs (Intel Xeon).", "r²SCAN single point with band energies, 6 runs (6 atoms, 360 k-points): from 8 s (bands at 258 k-points) to 21 s (bands at 1,761 k-points) on 16 vCPUs, summing to 66 s.", "BoltzTraP2, band interpolation and Boltzmann transport, 4 runs (6 atoms, 7 bands): from 4 s (112 irreducible k-points) to 18 s (1,761 irreducible k-points) on 4 vCPUs (AMD EPYC), summing to 33 s.", "Together these used 21 vCPU-minutes."]}}